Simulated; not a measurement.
{"formula": "Ge4SeS3", "space_group": "P-1", "property": "surface energy and band edges", "of": {"face": "(1 -1 2)", "termination": "SeS, with 2 S at 0.37 Å beneath it as cut"}, "method": {"name": "r²SCAN+rVV10 on a slab, with HSE06 for the band edges that are marked so", "program": "dft", "known_error": "In our tests on ten faces, ionisation energies were on average 0.4 eV off in HSE06 and 0.8 in r²SCAN, and up to 1.1 and 1.7 too low (MgO), and seven faces' affinities 0.3 and 0.4 eV off on average, and up to 0.9 and 1.2; the surface energy is untested."}, "notes": ["Layers, chains or molecules can stay where the learned potential left them, with forces under the limit, so the outer atoms' moves are unsure.", "The slab is bare and stoichiometric. A learned potential (PET-OMat) chose its cut and starting positions, from which r²SCAN+rVV10 relaxed it, with its middle held. A reconstruction may have been missed.", "The remaining notes are on the crystal's structure and ground state.", "The gap in r²SCAN+rVV10 is typically 20 to 30% too narrow, by our tests."], "values": {"surface_energy_J_per_m2": 0.39, "ionisation_energy_eV": 5.38, "electron_affinity_eV": 4.14, "ionisation_energy_hse06_eV": 5.53, "electron_affinity_hse06_eV": 3.9, "gap_at_face_eV": 1.24, "tensile_surface_stress_averaged_over_directions_N_per_m": 0.2, "outer_atoms_move_out_from_slab_middle_A": {"S": -0.08, "Se": 0.1}}, "structure": {"cell": {"a": 5.772, "b": 5.772, "c": 11.264, "alpha": 101.97, "beta": 101.65, "gamma": 101.43}, "sites": [["Ge", "2i", 0.114, 0.2517, 0.117], ["Ge", "2i", 0.2436, 0.624, 0.6295], ["Ge", "2i", 0.2426, 0.8628, 0.3712], ["Ge", "2i", 0.3783, 0.2492, 0.8776], ["Se", "2i", 0.2989, 0.2984, 0.3498], ["S", "2i", 0.194, 0.2135, 0.6569], ["S", "2i", 0.2077, 0.6945, 0.1495], ["S", "2i", 0.2967, 0.8087, 0.8512]], "relaxed_in": "r²SCAN+rVV10", "starting_structure": "an ordered model of a disordered alloy, made by putting other elements into a structure from the Materials Project or the Crystallography Open Database and relaxing it with the learned potential PET-OMat", "slab": {"atoms": 80, "thickness_A": 17.2, "surface_cell": {"a": 7.31, "b": 14.35, "gamma": 104.7}}}, "ground_state": {"method": "r²SCAN+rVV10", "program": "dft", "energy_above_hull_meV_per_atom": 27, "magnetic_order": "none"}, "notes_on_the_results": {"notes": ["Relaxing forms new Ge–S bonds of 2.47 Å in place of severed ones.", "The cut breaks 2.0 Ge–S (2.45 Å) and 2.0 Ge–Se (2.56 Å) bonds per nm², besides 3.9 Ge–Se (3.30 Å) contacts, for the two new faces together."]}, "run_times": {"this_property": ["The learned potential PET-OMat, first guess at the structure, which DFT may not use (16 atoms): 9 s on 4 vCPUs (Intel Xeon).", "The learned potential PET-OMat, screening and relaxations of candidate slabs, 3 runs (at most 128 atoms): from 88 s (1 face) to 6.4 min (17 faces) on 16 vCPUs (AMD EPYC), summing to 9.7 min.", "r²SCAN+rVV10 relaxation in a fixed cell, 8 runs (cell with vacuum): from 7 s (16 atoms, 9 k-points, 5 steps) to 1.7 min (80 atoms, 6 k-points, 9 steps) on 16 vCPUs (AMD EPYC), summing to 5.2 min.", "r²SCAN+rVV10 single point, 4 runs (16 atoms, cell with vacuum): from 8 s (9 k-points) to 14 s (16 k-points) on 4 vCPUs (AMD EPYC), summing to 45 s.", "r²SCAN+rVV10 single point, 11 runs: from 8 s (16 atoms, 48 k-points) to 39 s (80 atoms, 6 k-points, cell with vacuum) on 16 vCPUs (AMD EPYC), summing to 3.1 min.", "r²SCAN+rVV10 single point with band energies, 5 runs: from 8 s (16 atoms, 60 k-points, bands at 1 k-point) to 92 s (80 atoms, 6 k-points, bands at 17 k-points, cell with vacuum) on 16 vCPUs (AMD EPYC), summing to 4.2 min.", "r²SCAN+rVV10 single point with band energies (16 atoms, 24 k-points, bands at 1 k-point): 14 s on 4 vCPUs (AMD EPYC).", "HSE06 single point with band energies (16 atoms, 60 k-points, bands at 4 k-points): 58 s on 32 vCPUs (AMD EPYC).", "HSE06 single point, 4 runs (cell with vacuum): from 2.1 min (16 atoms, 9 k-points) to 24 min (48 atoms, 2 k-points) on 16 vCPUs (AMD EPYC), summing to 52 min.", "Together these used 20 vCPU-hours.", "These runs were for 4 cuts of its faces together."]}}